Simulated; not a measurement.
{"film": "amorphous In–Zn oxide (In:Zn = 1:1)", "defect": "one H in an oxygen vacancy", "method": "Plane-wave PAW DFT in VASP 6.6.1, with the potentials In_d, Ga_d_GW, Zn, O and H, at 450 eV, in a periodic amorphous cell of about 72 metal atoms, made self-consistent at the one k-point (¼, ¼, ¼). Each run begins with a rough one in PBEsol, which in a charged cell gives a BRMIX warning, as it starts from neutral atoms. Every run is a single point at a structure that r²SCAN relaxed in our DFT code, in a cell that a learned potential had quenched. A defect's structure is a minimum from a search about one site. It needn't be the lowest there, nor its charge the stable one. The cell has one defect for about 100 O, and a uniform background cancels any charge. Its O are matched to the perfect film's by the least movement, which also names any vacant site, and a distance from the defect is from the nearest of that site and its H. r²SCAN and LAK are meta-GGAs, and HSE06 is a screened hybrid. A shift is a core electron's binding energy, as XPS sees it, less its element's mean in the perfect cell. An initial-state shift has no hole, and is that of the depth of r²SCAN's 1s level, for the metals too. A shift with the hole comes from the cost in total energy of taking an electron from one atom's O 1s, In 3d, Ga 2p or Zn 2p shell and out of the cell, while the valence electrons relax, without spin, and the atoms and the other core electrons are held. That cost less the 1s level's depth is set against its mean over eight O, or two atoms of that metal, drawn at random from the perfect cell, and the difference is added to the initial-state shift. A defect's cell is aligned with the perfect one on the levels of the half of the atoms that lie furthest from the defect. The atoms described are any hydroxyl's O, the nearest metal to any H on metal and, where electrons are trapped, the nearby metal or pair of metals whose spheres gain most s electrons in r²SCAN. Beside an H, those must also match the metals that hold the electrons in our DFT code. If that leaves no O or no metal, the most changed one is added, which is that within 4 Å whose 1s level the defect moves most, up or down. In, Ga and Zn count as bonded to O within 2.65, 2.35 and 2.5 Å, and to H within 2.45, 2.2 and 2.25, and H to O within 1.3.", "film's_making": "The film is modelled by 7 cubic, periodic and stoichiometric cells of 162 atoms, with no surface and no hydrogen of their own. A learned potential cooled each from a melt, at 10 K/ps from 1,900 to 700 K, at no pressure. 5 more of this film's cells were dropped for beginning to crystallise. r²SCAN relaxed the cells to zero pressure, though a cube keeps a shear stress of about 1 GPa, and aged them: it put a vacancy (neutral, and +2) or a proton at each O, or a hydride beside each metal atom, relaxed, undid that and relaxed again, and kept any form that was over 0.04 eV lower with no O–O or metal–metal bond. A wider search can still find lower ones. A sputtered or ALD film isn't made so, and its structure may differ.", "known_errors": "An initial-state shift can have the wrong sign beside a defect: in our first 450 or so defects, r²SCAN's hole added 0.4 to 1.0 eV at a hydroxyl, and took 0.3 to 1.0 eV from a metal with trapped electrons, 0.2 ± 0.1 from a hydride's metal and 0.1 ± 0.2 from an O beside a vacancy. Beside a charged defect that was alone, with no free carriers, the shifts would be roughly 0.2 eV higher for each positive charge and lower for each negative one, which can be 100% of them, and that isn't added. The few drawn atoms leave the zero of the shifts with a hole unsure by about 0.04 eV, or 8% of a shift of 0.5 eV. In five defects' cells, a cutoff of 600 eV or four k-points moved r²SCAN's shifts by at most 0.01 eV, or 2% of their mean size. Between gases, such shifts were within about 5% of those of PySCF with all electrons, though each metal had only two or three gases. No larger cell was tried, and no second code has repeated a film.", "lab_check": "Against hydroxyls' measured O 1s shifts in eight crystalline hydroxides and oxyhydroxides, r²SCAN's were 14% (0.16 eV) off on average, mostly too small, which passes our bar of 25%. LAK's and HSE06's were 12% off. In amorphous InGaZnO₄, ZnGa₂O₄ and ZnAl₂O₄, seven separations of O 1s from a metal's line, less the same in that metal's own oxide, were 92% (0.23 eV) off in r²SCAN, which misses that bar, though the sources themselves scatter by 0.1 to 0.3 eV. The shifts of metal–metal bonds in GaSe and InSe had the right sign and were 33% too small, but are too few for a test. No shift at a vacancy or a hydride was checked.", "series": "XPS shifts: single H atoms in oxygen vacancies in amorphous In–Zn oxide (In:Zn = 1:1)", "cell": {"name": "cell 2, site 93", "atoms_with_no_defect": "In36 Zn36 O90", "side_Å": 12.77, "film's_density_g/cm³": 6.32}, "charge": "−1", "hydrogen_is": "H on metal", "metals_about_the_vacant_site_in_the_perfect_film": "InZn3", "atoms_within_4_Å_of_the_defect_or_described_below,_by_their_numbers_in_this_cell,_xyz_in_Å": "the vacant site: -0.20 -0.32 0.32; H 161: 0.00 0.00 0.00; Zn 52: -1.47 -0.04 -0.87; Zn 37: 0.80 1.50 0.38; In 11: 1.03 -2.11 -0.13; Zn 71: -1.80 -1.69 1.57; O 100: -2.11 -1.84 -0.50; O 120: 2.16 1.38 -1.17; O 148: -0.93 2.39 1.21; O 88: -0.09 -2.67 1.95; Zn 50: 1.13 0.47 -2.62; O 145: -0.81 0.24 -2.81; O 101: -2.97 0.00 1.31; O 96: 2.54 -1.46 1.08; O 138: 1.83 1.48 2.03; O 127: 1.81 -1.34 -2.29; O 104: -2.73 1.38 -1.18; Zn 39: -2.17 1.37 2.46; O 121: -1.02 0.49 3.71; O 155: -0.50 3.05 -1.98; Zn 56: 2.76 -0.21 2.51; Zn 58: -2.10 3.03 -0.26; In 15: -1.09 -3.61 -1.23", "about_this_form": ["In r²SCAN this form's highest filled level lies over the conduction edge or within 0.3 eV of it, so in a larger cell the band may take its electrons.", "Its H is bonded as at charge +1, and metals nearby trap the two further electrons. Except in Ga-rich films with no In, such forms nearly always lie over their site's form at +1 in HSE06, even with the Fermi level at the conduction edge."], "atoms": [{"line": "O 1s of atom 127", "is": "the most changed O within 4 Å", "neighbours_(and_how_many_O_each_metal_has)": "Zn at 1.96 Å (4 O), Zn at 2.03 Å (4 O), In at 2.05 Å (5 O), In at 2.42 Å (3 O)", "from_the_defect_Å": 3.21, "in_the_perfect_film": "Zn at 2.01 Å (4 O), In at 2.08 Å (5 O), Zn at 2.12 Å (4 O), In at 2.26 Å (5 O)", "moved_from_there_Å": 0.2, "initial-state_shift_in_r²SCAN_eV": 0.27, "of_which_the_change_from_the_perfect_film_eV": -0.22, "shift_with_the_hole_eV": {"r²SCAN": 0.16, "LAK": 0.13, "HSE06": 0.14}}, {"line": "Zn 2p of atom 52", "is": "the nearest metal to an H on metal", "neighbours": "O at 1.93, 1.95 and 2.06 Å; H at 1.71 Å; nearest metal Zn at 2.97 Å", "from_the_defect_Å": 1.71, "in_the_perfect_film": "O at 1.92, 1.95, 1.97 and 2.05 Å; nearest metal Zn at 2.83 Å", "moved_from_there_Å": 0.22, "initial-state_shift_in_r²SCAN_eV": 0.58, "of_which_the_change_from_the_perfect_film_eV": 0.75, "shift_with_the_hole_eV": {"r²SCAN": 0.33, "LAK": 0.29, "HSE06": 0.28}}, {"line": "In 3d of atom 11", "is": "a metal with a share of the trapped electrons", "neighbours": "O at 2.04, 2.42 and 2.43 Å; H at 2.35 Å; nearest metal In at 2.82 Å", "from_the_defect_Å": 2.22, "in_the_perfect_film": "O at 2.03, 2.05, 2.11, 2.26 and 2.40 Å; nearest metal Zn at 3.08 Å", "moved_from_there_Å": 0.32, "s_electrons_gained_in_r²SCAN": 0.21, "initial-state_shift_in_r²SCAN_eV": 0.64, "of_which_the_change_from_the_perfect_film_eV": 0.49, "shift_with_the_hole_eV": {"r²SCAN": -0.09, "LAK": -0.07, "HSE06": -0.13}}, {"line": "In 3d of atom 15", "is": "a metal with a share of the trapped electrons", "neighbours": "O at 2.11, 2.16, 2.16, 2.25 and 2.27 Å; nearest metal In at 2.82 Å", "from_the_defect_Å": 3.74, "in_the_perfect_film": "O at 2.09, 2.12, 2.12, 2.18, 2.23 and 2.26 Å; nearest metal Zn at 2.94 Å", "moved_from_there_Å": 0.21, "s_electrons_gained_in_r²SCAN": 0.06, "initial-state_shift_in_r²SCAN_eV": -0.08, "of_which_the_change_from_the_perfect_film_eV": 0.3, "shift_with_the_hole_eV": {"r²SCAN": -0.52, "LAK": -0.58, "HSE06": -0.59}}], "other_atoms_within_4_Å": {"columns": "the atom (and its neighbours), its distance from the defect in Å, its initial-state shift in r²SCAN, and the change in that from the perfect film, in eV", "rows": ["Zn 37 (4 O and 1 H, was 4 O) 1.74 0.48 0.59", "Zn 71 (4 O, was 5 O) 2.45 0.59 0.37", "O 100 (In2Zn2) 2.57 0.01 0.01", "O 120 (In2Zn2) 2.82 -0.18 -0.11", "O 148 (InZn3) 2.84 -0.18 -0.03", "O 88 (In2Zn2) 2.87 0.38 0.15", "Zn 50 (4 O) 2.89 0.16 -0.08", "O 145 (InZn3) 2.93 0.09 0.03", "O 101 (InZn3) 2.96 -0.34 0.08", "O 96 (InZn2) 3.06 -0.07 0.11", "O 138 (InZn3) 3.11 0.00 -0.01", "O 104 (In2Zn2) 3.28 -0.19 0.08", "Zn 39 (4 O) 3.37 -0.53 -0.03", "O 121 (InZn2) 3.58 -0.47 0.05", "O 155 (In3Zn) 3.67 -0.52 -0.03", "Zn 56 (4 O) 3.68 -0.13 0.06", "Zn 58 (5 O) 3.69 -0.29 0.09"]}, "initial-state_shifts_in_r²SCAN_of_the_cell's_89_O": {"mean_change_from_the_perfect_film_of_the_12_within_4_Å_eV": 0.01, "greatest_eV": {"here": 0.6, "at_the_same_sites_in_the_perfect_film": 0.64}, "number_over_+0.8_eV": {"here": 0, "at_the_same_sites_in_the_perfect_film": 0}}, "rough_addition_to_the_shifts_beside_the_defect_if_it_were_alone,_with_no_background_or_free_carriers,_as_a_point_charge_in_the_film's_calculated_static_permittivity_eV": -0.18, "mean_seconds_for_one_hole_on_16_vCPUs,_with_the_last_two_starting_from_r²SCAN's_orbitals": {"the start in PBEsol": 285, "r²SCAN": 528, "LAK": 494, "HSE06": 2216}, "run_times": ["r²SCAN ground state, with core levels and field gradients, in VASP, 2 runs (162 atoms): 721 to 1,083 s each on 16 vCPUs (AMD EPYC, Intel Xeon).", "single points with a core hole in r²SCAN, then LAK, then HSE06, in VASP, 4 runs (162 atoms): 2,670 to 4,308 s each on 16 vCPUs (AMD EPYC, Intel Xeon).", "LAK ground state, with core levels and field gradients, in VASP (162 atoms): 762 s on 16 vCPUs (Intel Xeon).", "HSE06 ground state, with core levels and field gradients, in VASP (162 atoms): 2,600 s on 16 vCPUs (Intel Xeon)."]}